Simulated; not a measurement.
{"formula": "CaSb2O6", "space_group": "P-31m", "property": "point defect", "of": {"defect": "interstitial Ca"}, "method": {"name": "HSE06 supercell at one k-point, with the atoms held where r²SCAN left them after a search in PBEsol, and corrected for its size", "program": "VASP 6.6.1, with our DFT code for the band gap and the permittivities, and pydefect 0.10.1 for the correction"}, "notes": ["Charges from +2 to 0 were calculated, in a supercell of 72 atoms whose images lie 10.1 Å apart. There, at one mean-value k-point, away from Γ, VASP relaxed seven defect structures with PBEsol, and then, with r²SCAN, the best at each charge that the defect held. A relaxation stops, often at its first step in the second functional, once it is predicted to gain under 4 meV more in the first or 8 meV in the second, and that gain is counted. One that runs out of steps may have up to 50 meV left. The size correction (after Kumagai and Oba) uses a static permittivity of 7.1 to 9.8 by axis.", "Only its likeliest places were calculated, so a lower one may have been missed. Only the nearest neighbours are listed, so longer bonds may be left out.", "The remaining notes are on the crystal's structure and ground state.", "The gap in r²SCAN is typically 20 to 30% too narrow, by our tests."], "caution": "Some of these results are doubtful; see the notes after them.", "structure": {"cell": {"a": 5.257, "c": 5.032}, "sites": [["Ca", "1a", 0, 0, 0], ["Sb", "2d", "1/3", "2/3", 0.5], ["O", "6k", 0.3682, 0, 0.2832]], "relaxed_in": "r²SCAN", "starting_structure": "a measured one from the Crystallography Open Database"}, "values": {"host_band_gap_eV": 4.78, "stable_charges": null, "transition_levels": [{"charges": "+2/+1", "above_valence_band_eV": null, "below_conduction_band_eV": null}, {"charges": "+1/0", "above_valence_band_eV": null, "below_conduction_band_eV": null}]}, "ground_state": {"method": "r²SCAN", "program": "our DFT code", "energy_above_hull_meV_per_atom": 0, "magnetic_order": "none"}, "notes_on_the_results": {"notes": ["VASP then ran HSE06 on two of the defect's structures and on the perfect cell, with the atoms held. Those are the states that were stable in r²SCAN or might become so, and the hybrid hasn't tested any other charge. The valence-band top is the perfect cell's highest level, moved by r²SCAN's step from its k-point to the true top, and the gap of 4.8 eV is HSE06's by our DFT code. These values leave out spin–orbit coupling, which hardly changes the ground state's gap.", "As the Fermi level rises through the gap, the defect's charge seems to go from +2 to +1, then 0. (+2/+1) isn't settled: at a charge of +1, the study in r²SCAN, with self-interaction taken out, traps its electron, and the hybrid binds it less than that study does, and by under 0.6 eV if at all, on a structure from that study. (+1/0) isn't settled: at a charge of +1, the study in r²SCAN, with self-interaction taken out, traps its electron, and the hybrid binds it less than that study does, and by under 0.6 eV if at all, on a structure from that study. It isn't known whether the defect can turn negative.", "Counting from the valence-band top, the study from r²SCAN's energies, in the same gap, has (+2/+1) at 3.67 eV; (+1/0) not settled. That study's energy at a charge of +1 isn't plain r²SCAN's, whose self-interaction tends to spread a carrier. The trapped electron's energy is taken from its orbital, as calculated in the same structure without that carrier. Not all of that study's levels are settled.", "At a charge of +2, it has 6 O at 2.25 Å.", "With self-interaction taken out, the study in r²SCAN traps an electron 1.11 eV from the conduction-band bottom, at a charge of +1. Methods can differ by half an eV or more on such a carrier, even on one structure.", "These further numbers aren't settled. A state at a charge of +1 isn't counted, since a carrier is bound less than in r²SCAN with its self-interaction taken out. If it is counted, then by HSE06's own states, at +2 and +1, (+2/+1) lies 0.36 eV below the conduction-band bottom.", "HSE06 often makes so wide a gap too narrow, by a few tenths of an eV or, in the widest, by over 2 eV, so levels may lie further from one edge or both than is given, and one just inside the true gap may be missed."], "on_the_method": {"known_error": "This sort of defect wasn't checked systematically, but donors' levels deeper than 0.1 eV were 0.3 eV from measured ones on average, and anion vacancies' 0.5 eV."}}, "run_times": {"this_property": ["Our DFT code, r²SCAN single point (9 atoms, 96 k-points): 4 s on 4 vCPUs (AMD EPYC).", "Our DFT code, HSE06 single point with band energies (9 atoms, 4×4×4 k-mesh, bands at 2 k-points): 21 s on 16 vCPUs (AMD EPYC).", "Our DFT code, r²SCAN single point with band energies (9 atoms, 150 k-points, bands at 4 k-points): 7 s on 4 vCPUs (AMD EPYC).", "Our DFT code, r²SCAN DFPT Γ-point phonons, permittivity and Born charges with their ground state (9 atoms, 96 k-points, further k-points of its own for the field's response): 13 s on 16 vCPUs (AMD EPYC).", "pydefect, finite-size charge corrections, 11 runs: 2 to 4 s each on 4 vCPUs (AMD EPYC), summing to 30 s.", "Its runs, timed or not, include those on the perfect crystal, and the semilocal search for the defect's structures."]}}